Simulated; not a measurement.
{"formula": "Ni8Ge2As", "space_group": "Immm", "property": "electric field gradients and quadrupole couplings", "method": {"name": "r²SCAN", "program": "our DFT code", "known_error": "In our tests on 74 crystals, 83 quadrupole couplings of various elements lay typically 10% from the measured ones, and within 25% four times in five, though small ones can be far off."}, "notes": ["The gradients are for atoms at rest. Vzz is the tensor's principal value of largest size. A coupling is the size of eQVzz/h, for the isotope's tabulated quadrupole moment Q (Stone, IAEA, INDC(NDS)-0833, 2021). A site's number counts its element's sites in the structure's order."], "caution": "Some of these results are doubtful; see the notes after them.", "values": {"sites": {"Ni1": {"Vzz_1e21_V_per_m2": -1.94, "asymmetry": 0.19, "isotope": "61Ni", "quadrupole_coupling_size_MHz": 7.61, "highest_NQR_line_MHz": 3.83}, "Ni2": {"Vzz_1e21_V_per_m2": -4.26, "asymmetry": 0.36, "isotope": "61Ni", "quadrupole_coupling_size_MHz": 16.7, "highest_NQR_line_MHz": 8.52}, "Ni3": {"Vzz_1e21_V_per_m2": -1.86, "asymmetry": 0.81, "isotope": "61Ni", "quadrupole_coupling_size_MHz": 7.27, "highest_NQR_line_MHz": 4.01}, "Ge": {"Vzz_1e21_V_per_m2": 0.2, "asymmetry": 0.34, "isotope": "73Ge", "quadrupole_coupling_size_MHz": 0.963, "highest_NQR_line_MHz": 0.159}, "As": {"Vzz_1e21_V_per_m2": -3.73, "asymmetry": 0.15, "Vzz_axis": "along c", "isotope": "75As", "quadrupole_coupling_size_MHz": 28.1, "highest_NQR_line_MHz": 14.1}}}, "structure": {"cell": {"a": 3.666, "b": 6.464, "c": 10.764}, "sites": [["Ni", "4g", 0, 0.2949, 0], ["Ni", "4i", 0, 0, 0.1515], ["Ni", "8l", 0, 0.2342, 0.3377], ["Ge", "4j", 0.5, 0, 0.3205], ["As", "2b", 0, 0.5, 0.5]], "relaxed_in": "r²SCAN", "starting_structure": "a calculated one from the Alexandria database"}, "ground_state": {"method": "r²SCAN", "program": "our DFT code", "energy_above_hull_meV_per_atom": 70, "magnetic_order": "none"}, "notes_on_the_results": {"notes": ["By Löwdin's projections, As's p orbital along the axis of Vzz holds 1.27 electrons, and the two across it 1.28 each on average. These counts move charge from anions to cations, so they compare only between sites with like neighbours, and to about 0.03 electron. In our tests an imbalance of under 0.2 electron followed the gradient poorly.", "The gradient at Ni1, Ni2 and Ni3 is less sure than the known error says. In our repeats of gradients over 0.3 × 10²¹ V/m² that passed our other checks, our DFT code's and VASP's sizes differed by over a quarter at 17 of 48 sites of Ni and 12 of 44 of Ir, against 4% of all others.", "At Ni1, Ni2, Ni3 and Ge, a coarser mesh of k-points may change the gradient by up to a quarter, or by 0.04 × 10²¹ V/m² where it is small.", "Where the asymmetry is near 1, Vzz's sign and axis say little."]}, "run_times": {"this_property": ["Our DFT code, r²SCAN single point with electric field gradients, 2 runs (11 atoms): 23 s (800 k-points) and 37 s (1,500 k-points) on 16 vCPUs (Intel Xeon).", "Our DFT code, r²SCAN single point (11 atoms, 800 k-points): 38 s on 16 vCPUs (Intel Xeon).", "Together these used 26 vCPU-minutes."]}}